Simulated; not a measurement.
{"formula": "Ba2InAlO5", "space_group": "P6_3/mmc", "property": "a calculation that gave no result", "of": {"calculation": "a search for hops corrected by DFT", "settings": {"ion": "Ba", "by": "interstitial", "directions": 3}}, "method": {"name": "a search for hops corrected by DFT, for the crystal as relaxed in r²SCAN", "program": "UPET 0.3.1, and the DFT code"}, "notes": ["The remaining notes are on the crystal's structure and ground state.", "A real form can lie above another if it is made at high pressure or temperature. DFT can also misrank two forms, as r²SCAN puts rutile above anatase, and hcp Co above bcc.", "The gap of an oxide of Zn, Cd, In or tetravalent Sn in r²SCAN is often half the real one."], "structure": {"cell": {"a": 5.86, "c": 19.765}, "sites": [["Ba", "2a", 0, 0, 0], ["Ba", "2c", "1/3", "2/3", 0.25], ["Ba", "4f", "1/3", "2/3", 0.6057], ["In", "4f", "1/3", "2/3", 0.0667], ["Al", "4e", 0, 0, 0.1631], ["O", "2b", 0, 0, 0.25], ["O", "6g", 0.5, 0, 0], ["O", "12k", 0.1633, 0.3266, 0.1338]], "relaxed_in": "r²SCAN", "starting_structure": "a measured one from the Crystallography Open Database"}, "ground_state": {"method": "r²SCAN", "program": "dft", "energy_above_hull_meV_per_atom": 18, "magnetic_order": "none"}, "notes_on_the_results": {"notes": ["No barrier is given for interstitial Ba in all three directions, since one candidate hop's saddle wasn't reached or wasn't sought, and the learned potential's rough energy halfway along it, 1.20 eV in this supercell, leaves open that this hop gives a lower path, once 0.05 eV is allowed for that energy's error. The search ran in the learned potential PET-MAD, in a supercell of 108 atoms that repeats every 10.1 Å, with the crystal's lattice held. The interstitial is made by adding Ba²⁺, against a uniform background charge. In PET-MAD the perfect supercell is slightly unstable: relaxed from small random shifts, its atoms end up to 0.42 Å from their sites, and its energy falls by 5.0 meV per atom, or 0.54 eV in all. The hops are those of the distorted supercell, with one of each kind standing for the rest. As the potential relaxes it, without DFT, the interstitial can rest in several forms. Form A is at (0.55, 0.09, 0.25), with 6 O at 2.72 to 2.89 Å, 4 Al at 3.40 Å and 3 Ba at 3.03 to 3.37 Å. Form B, which is 3.07 eV higher, is a pair of Ba atoms 2.75 Å apart that share one Ba1 site (1 atom of O has moved 1.1 Å). In r²SCAN, with the potential's correction for the cell's size, form A is the lowest, and form B is 3.15 eV higher. Energies are counted from the interstitial's lowest form, and the potential's values, with the same correction for the cell's size, are in brackets. Those values, all of the potential's other figures below and the lengths of the hops come from structures that the potential relaxed and DFT didn't. The interstitial's hop calculated in r²SCAN is one from form A to form B, in which 3 atoms move together, by 3.11, 2.57 and 1.33 Å, with its saddle at 3.26 eV (3.22). The potential's own energies, on structures that it relaxed and DFT didn't, give 3.22 eV. Taken as they stand, DFT's give a path in all three directions at 3.26 eV, which includes −0.57 eV for the cell's size, from structures that the potential relaxed and DFT didn't. That figure is at best an upper limit, and doesn't count as a value. The path also needs 1 other kind of hop, with a lower saddle, which only the potential calculated. In the supercell the potential has 0.67 eV for the saddle that limits its own easiest path, and on the same structures, with no atom moved, a second potential, PET-OMat, has 0.72 eV.", "The remaining notes are on the crystal's structure and ground state.", "The crystal lies 18 meV per atom above another structure of this formula, one built by analogy with a form of Ba₂InGaO₅, in space group Imma."]}, "run_times": {"this_calculation": ["The learned potential PET-MAD, relaxations and nudged elastic bands for an interstitial's hops, then single points of the smaller cell in PET-OMat (109 atoms, at least 12 paths, minima and saddles relaxed again with 325 atoms): 5.0 h on 16 vCPUs (AMD EPYC).", "The learned potential PET-MAD, finite-difference Hessian to precondition DFT's steps, 3 runs (109 atoms): 1.7 min each on 4 vCPUs (Intel Xeon), summing to 5.2 min.", "r²SCAN single point, 6 runs (109 atoms, 1 k-point, charged cell): 9 to 15 s each on 16 vCPUs (AMD EPYC), summing to 75 s.", "Together these used 80 vCPU-hours."]}}